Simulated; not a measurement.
{"property": "formation energy and charge levels of a defect in a 2D semiconductor or insulator", "host": "monolayer WS₂ (2H) under 2% biaxial compression", "formula": "WS2", "defect": "Y on a site of W", "symbol": "Y_W", "series": ["Atoms on a site of W, in monolayer WS₂ under 2% biaxial compression, with what is put in changing", "Y_W in monolayer WS₂, with the biaxial strain changing"], "method": "Plane-wave PAW DFT in our DFT code, on a free-standing monolayer that repeats only in its plane, with no symmetry and no vibrations. r²SCAN+rVV10 made 61 rough relaxations in a cell of 48 sites at one k-point, from different sites, remade bonds, random moves and net spins, and from the lowest neutral shapes among 120 relaxations in a learned potential. The search had no starts from the learned potential PET-MAD. In 3,051 other cases its starts gave a neutral form over 0.1 eV (4% of a typical gap) below the other first starts' in 1.0%, and such a form of another defect in 2.4%. That test covered only neutral states. r²SCAN+rVV10 relaxed the lowest few at each charge in the main cell of 108 sites at Γ, and HSE06, which has no dispersion here, relaxed the lowest few of those, and each charge's shape at the next. r²SCAN+rVV10 also tried HSE06's lowest. rev-vdW-DF2 relaxed only r²SCAN+rVV10's lowest, or failing that HSE06's. Each of these three functionals has its own lattice, which is strained and held. Forces were brought under 0.025 eV/Å. The charges from −2 to +2 were tried. The screened hybrid is a single point on HSE06's structure. It is r²SCAN with a share of exact exchange that follows the sheet's calculated screening, from 7% at short range to 100% at long range. Spin–orbit coupling is only in the values that name it, which are single points with any moment along the normal. Each listed charge's lowest state in the main cell was tested by our DFT code's search for lower electronic states. A charged cell is corrected to a lone defect by our own form of the dielectric-slab correction (after Komsa and others, Phys. Rev. X 4, 031044), with r²SCAN+rVV10's static polarisabilities and the far atoms' potentials.", "lab_check_and_known_error": "This kind missed its lab check for levels, sites and ionisation energies, and passed it for the type of doping. The levels were measured by tunnelling in Mo and W dichalcogenides on substrates, while these sheets are free, and are themselves uncertain by 0.1 to 0.35 eV. With spin–orbit shifts added, HSE06's one-electron levels missed 21 measured depths by 0.30 eV on average (14% of the gap, against a mark of 10%), mostly by being shallower, and ordered 87% of clearly different pairs rightly. Its charge transition levels missed 12 by 0.29 eV (15%), the screened hybrid's by 0.27 (14%), and both ordered only 55% rightly. HSE06 had the measured type of doping in 24 of 26 cases, and the site, shape or spin in 10 of 14, some of them measured on thicker crystals, and two hosts' ionisation energies missed by 3% on average. Before doubtful measurements were set aside those were 25 of 29, 10 of 15 and, for three hosts, 6%. No formation energy was checked against a measurement. In r²SCAN+rVV10, and mostly in Mo and W dichalcogenides, a cell about twice as large moved formation energies and levels by 0.02 eV on average (under 1% of the mean energy or gap), though a shallow carrier's can move by 0.2. In that functional VASP repeated 49 formation energies to 0.02 eV on average (0.7% of their mean size), and 99 levels to under 0.01 eV (0.3% of the gap). In 59 cases from across this kind, a search with three times the starts found an HSE06 state that was over 0.1 eV lower (4% of a typical gap) at 10 of 195 charges, by up to 0.85 eV, though at none in a Mo or W dichalcogenide.", "definitions": "A defect counts as named while its guests stay near their sites and no other atom leaves its own by most of a bond. Other defects of the same atoms, such as swaps, weren't searched in full. Charge transition levels are thermodynamic, between the lowest shapes and spins found at each charge, and include the weakly screened energy of charging a sheet in vacuum. Of the band gaps, only the screened hybrid's and G₀W₀'s have that energy too, so a level just beyond another method's edge (a negative depth) can be inside a free sheet's gap. The screened hybrid's depths can be a few tenths of an eV too large, as its gap is mostly wider than G₀W₀'s and lacks spin–orbit coupling. A substrate or a dielectric would narrow the gap, and make donors and acceptors shallower. A carrier spreads over the cell if its mean weight on the outer half of the atoms is over 60% of that on all. A charge that is only such a carrier isn't counted, and a method that doesn't hold a charge has no value for its levels. A defect that is positive at mid-gap acts as a donor, and one that is negative as an acceptor, while a neutral one may still be a deep trap. There two charges are given where a level lies within 0.1 eV, and a neutral defect's spread carrier counts as given up. The screening length is 2π times the in-plane polarisability. One-electron levels are Kohn–Sham eigenvalues above that method's valence band, aligned by the far atoms with no charge correction. They're among the ten bands on either side of the last filled one, less those that spread over the cell. Without spin or spin–orbit coupling each holds two electrons. HSE06's solid reservoirs have r²SCAN+rVV10's cells, which are scaled to its own minimum unless they hold layers, chains or molecules. In a limit that is rich in one of the host's elements, the monolayer sets the other's, and no further compound is considered. A method in which the monolayer is unstable against its elements has no such limits. Heights count from the bent sheet, and nearest atoms are in Å from the defect's middle, with z along the normal. Moments are Hirshfeld's. A small v is a vacancy.", "notes": ["Y_W(+1) has another spin within 0.05 eV in HSE06, so its spin is undecided.", "Y_W(+1) has opposed moments in HSE06, which favours them, so it may be a broken-symmetry stand-in for the true spin state. Its largest moment is 0.3 μB there, and 0.2 in r²SCAN+rVV10.", "Y_W(0) has another spin within 0.05 eV in HSE06, so its spin is undecided.", "Y_W(-1) has another spin within 0.05 eV in HSE06, so its spin is undecided.", "Y_W(-1) has opposed moments in HSE06, which favours them, so it may be a broken-symmetry stand-in for the true spin state. Its largest moment is 0.3 μB there, and 0.2 in r²SCAN+rVV10.", "In r²SCAN+rVV10 the level to the charge +2 lies well inside the valence band, and isn't listed.", "The charge -3 wasn't tried, and may be stable too."], "host_values": {"lattice_constants_Å": {"HSE06": [3.096], "r²SCAN+rVV10": [3.107], "rev-vdW-DF2": [3.11]}, "bonds_in_HSE06_Å": {"W–S": [2.39]}, "band_gap_eV": {"HSE06": 2.55, "screened hybrid": 3.12, "r²SCAN+rVV10": 2.11, "rev-vdW-DF2": 1.87, "r²SCAN+rVV10 with spin–orbit coupling": 1.76}, "valence_band_from_the_vacuum_eV": {"HSE06": -6.03, "screened hybrid": -6.36, "r²SCAN+rVV10": -5.87, "rev-vdW-DF2": -5.84, "r²SCAN+rVV10 with spin–orbit coupling": -5.65}, "static_screening_length_in_r²SCAN+rVV10_Å": 36.9, "formation_energy_eV_per_formula_unit": {"HSE06": -2.7, "r²SCAN+rVV10": -2.5, "rev-vdW-DF2": -2.45}}, "formation_energy_when_neutral_eV": {"from hcp Y and bcc W": {"HSE06": 2.13, "r²SCAN+rVV10": 1.66, "rev-vdW-DF2": 1.79}, "on the two limits": "They are lower bounds, since a guest's own compounds with the host's elements may form first, which can raise them by several eV.", "W-rich, with Y from hcp Y": {"HSE06": 2.13, "r²SCAN+rVV10": 1.66, "rev-vdW-DF2": 1.79}, "S-rich, with Y from hcp Y": {"HSE06": -0.57, "r²SCAN+rVV10": -0.85, "rev-vdW-DF2": -0.66}}, "charge_with_the_Fermi_level_at_mid_gap": {"HSE06": "-1", "screened hybrid": "-1", "r²SCAN+rVV10": "-1", "rev-vdW-DF2": "-1"}, "charges_stable_within_the_gap": {"HSE06": [0, -1, -2], "screened hybrid": [1, 0, -1, -2]}, "charge_transition_levels": [{"transition": "(+1/0)", "from_the_vacuum_eV": {"HSE06": -6.13, "screened hybrid": -6.14, "r²SCAN+rVV10": -6.06, "rev-vdW-DF2": -6.05, "r²SCAN+rVV10 with spin–orbit coupling": -5.94}, "above_the_valence_band_eV": {"HSE06": -0.1, "screened hybrid": 0.21, "r²SCAN+rVV10": -0.2, "rev-vdW-DF2": -0.2, "r²SCAN+rVV10 with spin–orbit coupling": -0.29}, "below_the_conduction_band_eV": {"HSE06": 2.65, "screened hybrid": 2.91, "r²SCAN+rVV10": 2.3, "rev-vdW-DF2": 2.08, "r²SCAN+rVV10 with spin–orbit coupling": 2.05}}, {"transition": "(0/-1)", "from_the_vacuum_eV": {"HSE06": -5.03, "screened hybrid": -5.04, "r²SCAN+rVV10": -5.04, "rev-vdW-DF2": -5.16, "r²SCAN+rVV10 with spin–orbit coupling": -4.99}, "above_the_valence_band_eV": {"HSE06": 1.0, "screened hybrid": 1.32, "r²SCAN+rVV10": 0.83, "rev-vdW-DF2": 0.69, "r²SCAN+rVV10 with spin–orbit coupling": 0.66}, "below_the_conduction_band_eV": {"HSE06": 1.55, "screened hybrid": 1.81, "r²SCAN+rVV10": 1.28, "rev-vdW-DF2": 1.19, "r²SCAN+rVV10 with spin–orbit coupling": 1.1}}, {"transition": "(-1/-2)", "from_the_vacuum_eV": {"HSE06": -4.02, "screened hybrid": -4.04, "r²SCAN+rVV10": -4.04, "rev-vdW-DF2": -4.1, "r²SCAN+rVV10 with spin–orbit coupling": -4.01}, "above_the_valence_band_eV": {"HSE06": 2.01, "screened hybrid": 2.32, "r²SCAN+rVV10": 1.83, "rev-vdW-DF2": 1.74, "r²SCAN+rVV10 with spin–orbit coupling": 1.64}, "below_the_conduction_band_eV": {"HSE06": 0.54, "screened hybrid": 0.8, "r²SCAN+rVV10": 0.28, "rev-vdW-DF2": 0.13, "r²SCAN+rVV10 with spin–orbit coupling": 0.12}}], "agreement_of_the_methods": "HSE06, r²SCAN+rVV10 and rev-vdW-DF2 agree on the sign of the formation energy from the elements, and span 0.47 eV, or 22% of the largest. HSE06, screened hybrid, r²SCAN+rVV10 and rev-vdW-DF2 agree on its charge at mid-gap. From the vacuum, the 4 functionals' (+1/0) levels span 0.09 eV, or 4% of HSE06's gap. From the vacuum, the 4 functionals' (0/-1) levels span 0.13 eV, or 5% of HSE06's gap. From the vacuum, the 4 functionals' (-1/-2) levels span 0.08 eV, or 3% of HSE06's gap.", "states": [{"charge": 1, "method": "HSE06", "net_spin_μB": 0, "structure": "One Y lies on a site of W, with 6 S at 2.56 (×2) and 2.58 (×4) Å and 6 W at 3.18 (×2), 3.22 (×2) and 3.26 (×2) Å.", "largest_moments_μB": ["W 0.27", "W -0.27", "W -0.24", "W 0.24"], "Bader_charges_e": ["Y +1.76"], "one_electron_levels_in_the_gap_eV": {"HSE06": ["0.52: up, empty, 58% on W, 36% on S, 6% on Y", "0.85: up, empty, 52% on W, 39% on S, 9% on Y", "2.28: up, empty, 55% on W, 45% on S", "0.52: down, empty, 58% on W, 36% on S, 6% on Y", "0.85: down, empty, 52% on W, 39% on S, 9% on Y", "2.28: down, empty, 55% on W, 45% on S"], "r²SCAN+rVV10 with spin–orbit coupling": ["0.16 (×2): empty", "0.30 (×2): empty"]}, "charge_correction_eV": 0.76, "nearest_atoms": ["Y 0.00 0.00 0.00", "S 0.00 1.98 1.63", "S 0.00 1.98 -1.63", "S -1.74 -1.04 -1.61", "S 1.74 -1.04 -1.61", "S 1.74 -1.04 1.61", "S -1.74 -1.04 1.61", "W 1.57 2.77 0.00", "W -1.57 2.77 0.00", "W 3.21 -0.06 0.00", "W -3.21 -0.06 0.00", "W -1.69 -2.79 0.00", "W 1.69 -2.79 0.00"], "next_states_found": [{"higher_by_eV": {"HSE06": 0.0}, "net_spin_μB": 2, "structure": "One Y lies on a site of W, with 6 S at 2.56 (×2) and 2.59 (×4) Å and 6 W at 3.18 (×2), 3.21 (×2) and 3.27 (×2) Å."}]}, {"charge": 0, "method": "HSE06", "net_spin_μB": 1, "structure": "One Y lies on a site of W, with 6 S at 2.58 Å and 6 W at 3.20 Å.", "largest_moments_μB": ["W 0.29", "W 0.29", "W 0.28", "W 0.28", "W -0.26", "W -0.26", "Y 0.09"], "Bader_charges_e": ["Y +1.74"], "one_electron_levels_in_the_gap_eV": {"HSE06": ["0.10: up, filled, 58% on W, 37% on S, 5% on Y", "0.92: up, empty, 54% on W, 38% on S, 8% on Y", "2.32: up, empty, 54% on W, 46% on S", "0.83: down, empty, 61% on W, 32% on S, 7% on Y", "1.06: down, empty, 51% on W, 40% on S, 9% on Y"], "r²SCAN+rVV10 with spin–orbit coupling": ["0.07: filled", "0.32: empty", "0.37: empty", "0.48: empty"]}, "nearest_atoms": ["Y 0.00 0.00 0.00", "S -1.74 -0.99 -1.62", "S -0.01 2.00 -1.62", "S -1.74 -0.99 1.62", "S -0.01 2.00 1.62", "S 1.73 -1.00 1.63", "S 1.73 -1.00 -1.63", "W -3.21 -0.04 0.00", "W -1.58 2.80 0.00", "W 1.64 -2.75 0.00", "W 3.20 -0.04 0.00", "W 1.54 2.81 0.00", "W -1.66 -2.74 0.00"], "next_states_found": [{"higher_by_eV": {"HSE06": 0.01}, "net_spin_μB": 3, "structure": "One Y lies on a site of W, with 6 S at 2.58 Å and 6 W at 3.21 Å."}]}, {"charge": -1, "method": "HSE06", "net_spin_μB": 0, "structure": "One Y lies on a site of W, with 6 S at 2.57 Å and 6 W at 3.17 (×2), 3.19 (×2) and 3.21 (×2) Å.", "largest_moments_μB": ["W 0.29", "W -0.29", "W -0.21", "W 0.21", "W 0.06", "W -0.06"], "Bader_charges_e": ["Y +1.73"], "one_electron_levels_in_the_gap_eV": {"HSE06": ["0.22: up, filled, 60% on W, 35% on S", "0.40: up, filled, 60% on W, 34% on S, 7% on Y", "1.08: up, empty, 52% on W, 40% on S, 9% on Y", "0.22: down, filled, 60% on W, 35% on S", "0.40: down, filled, 60% on W, 34% on S, 7% on Y", "1.08: down, empty, 52% on W, 40% on S, 9% on Y"], "r²SCAN+rVV10 with spin–orbit coupling": ["0.23: filled", "0.28: filled", "0.52 (×2): empty"]}, "charge_correction_eV": 0.83, "nearest_atoms": ["Y 0.00 0.00 0.00", "S 1.73 -0.98 1.63", "S 1.73 -0.98 -1.63", "S -1.73 -0.98 1.63", "S -1.73 -0.98 -1.63", "S 0.00 2.01 -1.62", "S 0.00 2.01 1.62", "W 1.59 -2.74 0.00", "W -1.60 -2.74 0.00", "W 3.19 -0.05 0.00", "W -3.19 -0.04 0.00", "W -1.56 2.81 0.00", "W 1.56 2.81 0.00"], "next_states_found": [{"higher_by_eV": {"HSE06": 0.02}, "net_spin_μB": 2, "structure": "One Y lies on a site of W, with 6 S at 2.57 (×5) and 2.59 Å and 6 W at 3.17 (×2), 3.19 (×2) and 3.21 (×2) Å."}]}, {"charge": -2, "method": "HSE06", "net_spin_μB": 1, "structure": "One Y lies on a site of W, with 6 S at 2.55 (×2) and 2.58 (×4) Å and 6 W at 3.15 (×2), 3.18 (×2) and 3.21 (×2) Å.", "largest_moments_μB": ["W 0.23", "W 0.23", "Y 0.09", "W 0.06", "W 0.06", "S 0.05", "S 0.05"], "Bader_charges_e": ["Y +1.70"], "one_electron_levels_in_the_gap_eV": {"HSE06": ["0.38: up, filled, 57% on W, 38% on S, 5% on Y", "0.45: up, filled, 62% on W, 32% on S, 6% on Y", "0.64: up, filled, 49% on W, 42% on S, 9% on Y", "0.55: down, filled, 60% on W, 33% on S, 7% on Y", "0.64: down, filled, 57% on W, 36% on S, 7% on Y", "1.26: down, empty, 50% on W, 42% on S, 8% on Y"], "r²SCAN+rVV10 with spin–orbit coupling": ["0.10: filled", "0.28: filled", "0.35: filled", "0.42: filled", "0.50: filled", "0.68: empty"]}, "charge_correction_eV": 3.32, "nearest_atoms": ["Y 0.00 0.00 0.00", "S 1.69 -0.97 1.66", "S 1.68 -0.97 -1.65", "S -0.03 2.00 -1.63", "S -1.74 -0.97 -1.63", "S -1.75 -0.97 1.63", "S -0.03 2.00 1.63", "W 1.57 -2.72 0.00", "W 3.15 0.00 0.00", "W 1.55 2.77 0.00", "W -1.63 -2.73 0.00", "W -1.57 2.80 0.00", "W -3.21 -0.04 0.00"]}], "run_times": ["r²SCAN+rVV10 single point in our DFT code (48 atoms): 15 s on 4 vCPUs (AMD EPYC).", "r²SCAN+rVV10 rough relaxations of the search, up to eight in turn, in our DFT code, 16 runs (48 atoms): 42 to 913 s each on 4 vCPUs (AMD EPYC 9755).", "relaxations with a learned potential, and not DFT (48 atoms): 5 s on one shared H100.", "r²SCAN+rVV10 single point in our DFT code, 6 runs (108 atoms): 39 to 144 s each on 16 vCPUs (AMD EPYC 9755, Intel Xeon).", "r²SCAN+rVV10 relaxation in our DFT code, 8 runs (108 atoms): 74 to 494 s each on 16 vCPUs (AMD EPYC 9755, Intel Xeon 6975P-C).", "HSE06 single point in our DFT code (108 atoms): 9 s on one H200.", "HSE06 relaxation in our DFT code, 9 runs (108 atoms): 13 to 34 s each on one H100.", "HSE06 search for a lower electronic state in our DFT code, 4 runs (108 atoms): 28 to 57 s each on one H100.", "r²SCAN+rVV10 search for a lower electronic state in our DFT code, 5 runs (108 atoms): 243 to 2,717 s each on 16 vCPUs (AMD EPYC 9755, Intel Xeon 6975P-C).", "screened hybrid single point in our DFT code (108 atoms): 482 s on 16 vCPUs (AMD EPYC).", "screened hybrid single point with a search for a lower electronic state in our DFT code, 4 runs (108 atoms): 66 to 100 s each on one H100.", "rev-vdW-DF2 single point in our DFT code (108 atoms): 51 s on 16 vCPUs (AMD EPYC 9755).", "rev-vdW-DF2 relaxation with a search for a lower electronic state in our DFT code, 4 runs (108 atoms): 236 to 358 s each on 16 vCPUs (AMD EPYC 9755).", "r²SCAN+rVV10 spin–orbit single point in our DFT code (108 atoms): 10 s on one H100.", "r²SCAN+rVV10 spin–orbit single point with a search for a lower electronic state in our DFT code, 4 runs (108 atoms): 30 to 43 s each on one H100."]}